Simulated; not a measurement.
{"formula": "CaYAgTe2Se", "space_group": "Cmcm", "property": "effective masses", "method": {"name": "r²SCAN+rVV10 without spin–orbit coupling or phonons, as the bare bands' conductivity masses, averaged over each edge's carriers at 300 K", "program": "The DFT code and BoltzTraP2 26.3.1", "known_error": "In our tests against HSE06 with spin–orbit coupling, r²SCAN's mean masses were 8% off for the electrons of 12 semiconductors and 13% off for the holes of nine, which were mostly too light."}, "notes": ["A carrier's mass is the harmonic mean over directions.", "The distance to the next band is the least at one k-point, among the states within 0.1 eV of the edge.", "Spin–orbit coupling on its heavy atoms can change the masses markedly.", "Coordinates of k are in the reciprocal axes of the conventional cell.", "The remaining notes are on the crystal's structure and ground state.", "r²SCAN+rVV10 puts Cu's and Ag's filled d levels too high, so such a compound's gap is typically 0.6 to 1.1 eV too narrow, and can close.", "With spin–orbit coupling a gap in r²SCAN+rVV10 is usually too narrow, so it needn't be nearer the real one than the gap without."], "structure": {"cell": {"a": 4.286, "b": 14.223, "c": 10.714}, "sites": [["Ag", "4c", 0, 0.4799, 0.25], ["Ca", "4c", 0, 0.7391, 0.25], ["Y", "4a", 0, 0, 0], ["Te", "8f", 0, 0.3504, 0.0591], ["Se", "4c", 0, 0.0901, 0.25]], "relaxed_in": "r²SCAN+rVV10", "starting_structure": "a calculated one from the Open Quantum Materials Database"}, "values": {"electron_mass_mₑ": 0.66, "electron_masses_by_direction_mₑ": {"along a": 0.38, "along b": 0.93, "along c": 1.2}, "electron_density_of_states_mass_mₑ": 0.73, "effective_density_of_conduction_states_at_300_K_per_cm3": 1.6e+19, "conduction_bottom_at": "zone-boundary point k = (0, 1, 0)", "distance_to_the_next_conduction_band_eV": 0.17, "hole_mass_mₑ": 0.59, "hole_masses_by_direction_mₑ": {"along c": 0.41, "along b": 0.7, "along a": 0.8}, "hole_density_of_states_mass_mₑ": 0.58, "effective_density_of_valence_states_at_300_K_per_cm3": 1.1e+19, "valence_top_at": "Γ", "distance_to_the_next_valence_band_eV": 0.03}, "ground_state": {"method": "r²SCAN+rVV10", "program": "dft", "energy_above_hull_meV_per_atom": 60, "magnetic_order": "none"}, "run_times": {"this_property": ["r²SCAN+rVV10 single point with band energies, 6 runs (12 atoms, 48 k-points): from 11 s (bands at 42 k-points) to 25 s (bands at 320 k-points) on 16 vCPUs, summing to 1.7 min.", "BoltzTraP2, band interpolation and Boltzmann transport (12 atoms, 6 bands, 510 irreducible k-points): 11 s on 4 vCPUs (Intel Xeon).", "Together these used 28 vCPU-minutes."]}}